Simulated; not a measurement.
{"formula": "Tl3Pu2SbSe6", "space_group": "C2/m", "property": "effective masses", "method": {"name": "r²SCAN+rVV10 without spin–orbit coupling or phonons, as the bare bands' conductivity masses, averaged over each edge's carriers at 300 K", "program": "The DFT code and BoltzTraP2 26.3.1", "known_error": "We have no test on magnets or on bands as narrow as its electrons', whose masses depend strongly on the functional, and whose real carriers often hop as small polarons."}, "notes": ["A carrier's mass is the harmonic mean over directions.", "The distance to the next band is the least at one k-point, among the states within 0.1 eV of the edge.", "The moments are held in their order, which a real crystal may have lost at 300 K. Another order, even of nearly the same energy, can halve or double a heavy mass.", "In reality an actinide's 5f bands are much changed by spin–orbit coupling and by correlation, which are left out, so the figures for any edge that is made of them are only a rough guide.", "The remaining notes are on the crystal's structure and ground state.", "A partly filled 5f shell has several states in r²SCAN, and a calculation can end in one that is up to 0.1 eV per atom above the lowest, with another gap and another ranking of the magnetic orders.", "r²SCAN puts the filled 5f levels of plutonium too high and the empty ones too low, so the real gap may be much wider than r²SCAN's.", "The ground state's band edges weren't searched for again with spin–orbit coupling, so its gap with that may be too wide. The ground state's two gaps alone don't show whether spin–orbit coupling has inverted the bands.", "With spin–orbit coupling a gap in r²SCAN+rVV10 is usually too narrow, unless the bands are inverted, so it needn't be nearer the real one than the gap without.", "r²SCAN+rVV10 can choose the wrong magnetic order, or give one to a crystal that really has none."], "caution": "Some of these results are doubtful; see the notes after them.", "structure": {"cell": {"a": 7.3, "b": 12.817, "c": 7.94, "beta": 108.24}, "sites": [["Tl", "2a", 0, 0, 0], ["Tl", "4g", 0, 0.3301, 0], ["Pu", "4h", 0, 0.1661, 0.5], ["Sb", "2d", 0, 0.5, 0.5], ["Se", "4i", 0.2402, 0, 0.7116], ["Se", "8j", 0.2337, 0.3359, 0.7076]], "relaxed_in": "r²SCAN+rVV10", "starting_structure": "a calculated one from the Alexandria database"}, "values": {"electron_mass_mₑ": 6.9, "electron_masses_by_direction_mₑ": {"at 10° from a": 3.5, "at 10° from the normal to the ab plane": 11, "along b": 16}, "electron_density_of_states_mass_mₑ": 5.2, "effective_density_of_conduction_states_at_300_K_per_cm3": 3e+20, "distance_to_the_next_conduction_band_of_its_spin_eV": 0.01, "hole_mass_mₑ": 2.8, "hole_masses_by_direction_mₑ": {"at 12° from the normal to the bc plane": 1.5, "along b": 4.8, "at 12° from c": 4.9}, "hole_density_of_states_mass_mₑ": 2.5, "effective_density_of_valence_states_at_300_K_per_cm3": 9.7e+19, "distance_to_the_next_valence_band_of_its_spin_eV": 0.02}, "ground_state": {"method": "r²SCAN+rVV10", "program": "dft", "energy_above_hull_meV_per_atom": 4, "magnetic_order": "antiferromagnetic"}, "notes_on_the_results": {"notes": ["The gap of these bands, 0.71 eV, is well under HSE06's, 1.33, so their edges may be other states than the real ones, or have other shapes.", "The magnetic cell is twice as large as the crystal's primitive cell. That folds the bands, so the next band can be the same one, brought from another wavevector.", "The remaining notes are on the crystal's structure and ground state.", "The ground state's moments on plutonium are the spins alone, without the orbital moments that spin–orbit coupling brings. The real moments on plutonium, and their order, may be quite different, or they may vanish."]}, "run_times": {"this_property": ["r²SCAN+rVV10 single point with band energies, 5 runs (24 atoms, 72 k-points, spin-polarised): from 4.4 min (bands at 176 k-points) to 13 min (bands at 241 k-points) on 16 vCPUs, summing to 43 min.", "BoltzTraP2, band interpolation and Boltzmann transport (24 atoms, 22 bands, 416 irreducible k-points): 6 s on 4 vCPUs (AMD EPYC).", "Together these used 11 vCPU-hours."]}}